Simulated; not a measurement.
{"formula": "AgSn2Te3", "space_group": "Immm", "property": "relaxed structure and formation energy", "method": {"name": "r²SCAN+rVV10", "program": "dft", "known_error": "On compounds with a large volume per atom in our tests, it missed measured formation enthalpies by 0.06 eV per atom and volumes by 1.7% on average. Its competing phases and elements may have used any of our builds. Put on one zero, their energies agreed within 0.13 meV per atom in nine of ten, but about one magnetic run in fifty ended in another state."}, "notes": ["A learned potential took the relaxation's first steps, and DFT finished it. No distortion of lower symmetry was looked for, except any that an order of spins or orbitals brings, so the crystal may be unstable against one.", "The values with spin–orbit coupling rest on a further run, with no atom moved. All the others leave it out.", "The hull is built from a list of measured and predicted phases of these elements, in the same method. Most of those were relaxed by a learned potential and then loosely by DFT, which in a few left the potential's cell as it was.", "In our tests the cohesive energies of 22 transition metals missed by 0.4 eV per atom on average, and a compound carries its elements' errors in proportion.", "The states at the Fermi level are averaged over about 0.1 eV.", "A label such as Te1 counts that element's sites, in the structure's order.", "The formation energy is relative to fcc Ag, grey Sn and trigonal Te.", "Our list of phases has no other structure of this formula, so none was compared."], "structure": {"cell": {"a": 4.335, "b": 6.122, "c": 12.939}, "sites": [["Ag", "2a", 0, 0, 0], ["Sn", "4i", 0, 0, 0.3298], ["Te", "2d", 0.5, 0, 0.5], ["Te", "4j", 0.5, 0, 0.1602]], "relaxed_in": "r²SCAN+rVV10", "before_relaxation": {"source": "a calculated one from the Alexandria database", "space_group": "Immm", "cell": {"a": 4.398, "b": 6.185, "c": 13.051}, "sites": [["Ag", "2a", 0, 0, 0], ["Sn", "4i", 0, 0, 0.3296], ["Te", "2d", 0.5, 0, 0.5], ["Te", "4j", 0.5, 0, 0.1588]]}}, "values": {"formation_energy_eV_per_atom": -0.22, "energy_above_hull_meV_per_atom": 14, "cohesive_energy_eV_per_atom": 3.16, "band_gap_eV": 0.0, "states_at_fermi_level_per_eV_per_atom": 0.34, "unenhanced_sommerfeld_coefficient_mJ_per_K2_per_mol_of_atoms": 0.8, "density_g_per_cm3": 7.04, "volume_Å3_per_atom": 28.61, "magnetic_order": "none", "formation_energy_with_spin_orbit_eV_per_atom": -0.21, "band_gap_with_spin_orbit_eV": 0.0, "states_at_fermi_level_with_spin_orbit_per_eV_per_atom": 0.34, "dimensions_of_bonding": 3, "is_polar": false, "nearest_neighbours_Å": {"Ag–Te": 3.0, "Sn–Te": 3.06}, "neighbours": {"Ag": "6 Te (4 at 3.00 and 2 at 3.06 Å) [AgTe₆ octahedron]", "Sn": "6 Te (2 at 3.06, 2 at 3.08 and 2 at 3.09 Å) [SnTe₆ octahedron]", "Te1": "2 Ag at 3.06 Å and 4 Sn at 3.09 Å", "Te2": "2 Ag at 3.00 Å and 4 Sn (2 at 3.06 and 2 at 3.08 Å)"}, "lowest_mixture_of_other_formulas": [{"formula": "AgSnTe2", "space_group": "R-3m", "share_of_atoms": 0.667, "formation_energy_eV_per_atom": -0.208, "structure_is_by_analogy": true}, {"formula": "SnTe", "space_group": "Fm-3m", "share_of_atoms": 0.333, "formation_energy_eV_per_atom": -0.283, "structure_is_from": "the Materials Project"}], "energy_above_that_mixture_meV_per_atom": 14}, "notes_on_the_results": {"notes": ["Through its 6 Te, Ag shares edges with 2 Ag and 10 Sn, and corners with 2 Ag (Ag–Te–Ag 180°) and 4 Sn. Through its 6 Te, Sn shares edges with 5 Ag and 7 Sn, and corners with 2 Ag and 4 Sn (Sn–Te–Sn 175 to 180°).", "The relaxed crystal is itself among the listed phases, one from Alexandria.", "No lower state came from starting with parallel spins."]}, "run_times": {"relaxation_and_ground_state": ["The learned potential PET-MAD, first guess at the structure, which DFT may not use (6 atoms): 12 s on 4 vCPUs (AMD EPYC).", "r²SCAN+rVV10 single point, 5 runs (6 atoms): from 5 s (192 k-points, light settings) to 15 s (192 k-points, spin-polarised, light settings) on 4 vCPUs, summing to 44 s.", "r²SCAN+rVV10 relaxation, 2 runs (6 atoms): 13 s (192 k-points, 4 steps) and 24 s (540 k-points, 3 steps) on 4 vCPUs (Intel Xeon).", "r²SCAN+rVV10 single point with band energies (6 atoms, 243 k-points, bands at 220 k-points): 31 s on 4 vCPUs (Intel Xeon Platinum 8488C).", "r²SCAN+rVV10 single point with density of states (6 atoms, 135 k-points, 1,080-point k-mesh for the density of states): 25 s on 4 vCPUs (Intel Xeon Platinum 8488C).", "r²SCAN+rVV10+SOC single point with density of states (6 atoms, 135 k-points, 1,080-point k-mesh for the density of states): 47 s on 4 vCPUs (Intel Xeon 6975P-C).", "Together these used 13 vCPU-minutes."]}}